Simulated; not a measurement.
{"formula": "CaMoO4", "space_group": "I4_1/a", "property": "point defect", "of": {"defect": "Nb on Mo's site"}, "method": {"name": "HSE06 supercell at one k-point, with the atoms relaxed from where r²SCAN left them after a search in PBEsol, and corrected for its size, with r²SCAN's changes of energy in a larger supercell of 144 atoms", "program": "VASP 6.6.1, with our DFT code for the band gap and the permittivities, and pydefect 0.10.1 for the correction", "known_error": "Only two deep acceptors' levels were checked, which were 0.06 and 0.13 eV deeper than measured; it binds localised holes less deeply than our study in r²SCAN, by up to 2 eV in the widest gaps; those tests had no larger supercell and no relaxation in the hybrid."}, "notes": ["Charges from +3 to −1 were calculated, in a supercell of 60 atoms whose images lie 10.0 Å apart. There, at one mean-value k-point, away from Γ, VASP relaxed 21 defect structures with PBEsol, and then, with r²SCAN, the best at each charge that the defect held. A relaxation stops, often at its first step in the second functional, once it is predicted to gain under 4 meV more in the first or 8 meV in the second, and that gain is counted. One that runs out of steps may have up to 50 meV left. The size correction (after Kumagai and Oba) uses a static permittivity of 9.5 to 11.6 by axis.", "Where Nb has a partly filled d or f shell, its levels are less sure, since its starting structures and spins come from semilocal functionals, and a hybrid too can misplace such a shell.", "This Nb has no valence electron left to give once the defect's charge is −1, so at +1 the further holes are on the host's atoms. Only the nearest neighbours are listed, so longer bonds may be left out.", "In such a compound of Mo, HSE06's gap may be too wide as well as too narrow, and the levels' depths err with it.", "The remaining notes are on the crystal's structure and ground state.", "In a wide-gap oxide of Ti, V, Nb, Ta, Mo or W, the gap in r²SCAN is typically 0 to 15% below the measured edge of absorption, by our tests."], "caution": "Some of these results are doubtful; see the notes after them.", "structure": {"origin_choice": 2, "cell": {"a": 5.226, "c": 11.382}, "sites": [["Ca", "4a", 0, 0.25, 0.125], ["Mo", "4b", 0, 0.25, 0.625], ["O", "16f", 0.1505, 0.0075, 0.7098]], "relaxed_in": "r²SCAN", "starting_structure": "a measured one from the Crystallography Open Database"}, "values": {"host_band_gap_eV": 5.06, "stable_charges": [1, -1], "further_charges_may_be_stable": true, "transition_levels": [{"charges": "+1/-1", "above_valence_band_eV": 1.46, "below_conduction_band_eV": 3.61}]}, "ground_state": {"method": "r²SCAN", "program": "our DFT code", "energy_above_hull_meV_per_atom": 0, "magnetic_order": "none"}, "notes_on_the_results": {"notes": ["VASP then relaxed the perfect cell and six of the defect's structures in HSE06, on the same lattice. The perfect cell's atoms moved by up to 0.02 Å, which gained 0.24 eV, and the defect's structures were given the same moves beforehand. The valence-band top is the perfect cell's highest level, moved by r²SCAN's step from its k-point to the true top. The gap of 5.06 eV is HSE06's by our DFT code on r²SCAN's structure, plus the 0.18 eV by which relaxing widened it at the cell's k-point.", "A charge of +2 isn't counted, since in r²SCAN the last carrier at +2 lies on the host, and is repelled by the defect.", "With r²SCAN, VASP also relaxed the states that are stable or nearly so in a larger supercell, of 144 atoms whose images lie 12.5 Å apart, and corrected them likewise. That changed their energies by −0.02 eV at +2, −0.08 eV at +1, +0.06 eV at 0 and +0.04 eV at −1. HSE06 wasn't run in that cell, and its energies at those charges are given the same changes.", "As the Fermi level rises through the gap, the defect's charge seems to go from +2 to +1, then −1. (+2/+1) isn't settled, and came out 0.51 eV above the valence-band top and 4.56 eV below the conduction-band bottom. (+1/−1) lies 1.46 eV above the valence-band top and 3.61 eV below the conduction-band bottom. It takes more than one electron at once (negative U), and there the charge 0 lies 0.30 eV higher.", "Counting from the valence-band top, the study from r²SCAN's energies, in HSE06's gap of 4.88 eV on r²SCAN's structure, has (+2/+1) at 0.47 eV; (+1/0) unsettled at 1.05 eV; (0/−1) at 1.45 eV. That study's energy at a charge of 0 isn't plain r²SCAN's, whose self-interaction tends to spread a carrier. The trapped hole's energy is taken from its orbital, as calculated in the same structure without that carrier. Not all of that study's levels are settled.", "At a charge of −1, it has 4 O at 1.88 Å, where Mo had 4 O at 1.76 Å. At a charge of +1, it has 5 O at 1.82 to 2.20 Å, where Mo had 4 O at 1.76 Å, and lies 0.5 Å off the site, and one O atom has moved 1.0 Å off its site, and two O have formed a bond of 1.46 Å. At a charge of +2, with one unpaired electron and 84% of the atoms' spin on two O, it has 6 O at 1.80 to 2.18 Å, where Mo had 4 O at 1.76 Å, and lies 0.6 Å off the site, and one O atom has moved 1.3 Å off its site, and two O have formed a bond of 1.33 Å.", "At a charge of +3 the run of a structure that isn't among the stable ones in r²SCAN didn't finish soundly, and is left out.", "The defect's own relaxation in HSE06 gained 0.09 eV at +2, 0.01 eV at +1, 0.02 eV at 0 and 0.00 eV at −1. With self-interaction taken out, the study in r²SCAN traps a hole 1.45 eV from the valence-band top, at a charge of 0. Methods can differ by half an eV or more on such a carrier, even on one structure.", "The following capture's numbers are only for information, and aren't settled, since one of its two states isn't counted as stable. At a charge of 0 the defect can capture an electron from the conduction-band bottom, which frees 3.90 eV. The atoms then move, by 2.7 amu^½ Å in mass-weighted distance, and give 1.35 eV to phonons, so the emission peaks at 2.55 eV. Of that relaxation, 0.42 eV is the correction for the cell's size, mostly for the ions' polarisation beyond it. The motion and its forces are only those within the cell. By the forces that set off that motion, the phonons' mean energy is 58 meV, and so the Huang–Rhys factor is 23. That makes the band 0.66 eV wide at half its height in the cold, and 0.73 eV at 300 K. The two states' parabolas cross 1.2 eV up, which is the classical barrier to capture without light. Any error in HSE06's gap passes into these energies. This capture is at the level (0/−1), 1.16 eV above the valence-band top and 3.90 eV below the conduction-band bottom. That isn't among the levels above, since the state at a charge of 0 misses being stable by 0.30 eV where it comes nearest. In that state, with one unpaired electron and 70% of the atoms' spin on one O, it has 4 O at 1.84 to 2.04 Å, where Mo had 4 O at 1.76 Å.", "The remaining notes are on the crystal's structure and ground state.", "Learned potentials relaxed some other structures of this formula and put them higher, and DFT didn't calculate them, so one may still be lower."]}, "run_times": {"this_property": ["Our DFT code, r²SCAN single point (12 atoms, 75 k-points): 8 s on 4 vCPUs (AMD EPYC).", "Our DFT code, HSE06 single point with band energies (12 atoms, 32 k-points, bands at 2 k-points): 21 s on 16 vCPUs (AMD EPYC).", "Our DFT code, r²SCAN single point with band energies (12 atoms, 128 k-points, bands at 4 k-points): 6 s on 4 vCPUs (AMD EPYC).", "Our DFT code, r²SCAN DFPT Γ-point phonons, permittivity and Born charges with their ground state (12 atoms, 75 k-points, further k-points of its own for the field's response): 16 s on 16 vCPUs (AMD EPYC).", "pydefect, finite-size charge corrections, 36 runs: 2 to 3 s each on 4 vCPUs, summing to 83 s.", "Its runs, timed or not, include those on the perfect crystal, and the semilocal search for the defect's structures."]}}